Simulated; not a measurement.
{"material": "ScPt₃ on Ge(110)", "family": "metallic compounds on silicon and germanium", "design": {"semiconductor": "Ge", "face": "(110)", "contact": "ScPt3"}, "name": "ScPt₃ on Ge(110)", "semiconductor": "Ge", "semiconductor_face": "(110)", "contact": "ScPt3", "contact_structure": "relaxed from COD 1523300", "contact_space_group": "Pm-3m", "spin": "none, so any magnetic order is left out", "terminating_element": null, "segregated_element": null, "method": "Periodic cells of alternating semiconductor and contact, each with two interfaces and its own orientation of the contact, which takes the strain. The learned potential PET-MAD chose each cell's endings and arrangement. Our DFT code then relaxed all but the semiconductor's middle in r²SCAN (PAW, 480 eV). A barrier joins r²SCAN's Fermi level to the bulk's HSE06 band edges through the electrostatic potential in that middle, with spin–orbit coupling in the valence edge. It and the interface energy are means of the cell's two interfaces. The interface energy is against the bulk semiconductor and the strained contact, whose strain energy is the learned potential's, at the chemical potentials given, which are in the middle of any range that is left free, and against the pure element for any added atoms. That with no reservoir has each cell at the potentials that favour it least, of those that the two crystals allow. A relaxation has settled once its forces are under 0.12 eV/Å and the next step promises under 0.03 eV, or once they are under 0.35 eV/Å and two steps have gained under 0.03 eV.", "check_against_measurements": {"summary": "This method failed its comparison with measurements on such contacts. Against published barriers of 12 compound contacts on Si and Ge, half of them sputtered nitrides and most with one reading, it was 0.30 eV off (root mean square). The difference between two contacts was 0.36 eV off, which is worse than the 0.26 eV of predicting none, and had the right sign in only 7 of 18 pairs that differ by 0.2 eV or more. Three of the nitrides, including the worst miss, had an amorphous layer at the interface, which the calculation lacks, but it fails without them too. SiGe and interface energies are unchecked. So these values are this method's, and aren't known to be a real contact's.", "properties": {}}, "known_limit": "In the comparison with measurements, six of the seven contacts on Ge whose electron barriers were calculated under 0.35 eV measure 0.49 to 0.60 eV. So a low calculated electron barrier on Ge, or a high one for holes, is probably not a real contact's.", "notes": ["every interface is clean and at 0 K; the search lets the outer 3 to 4 Å of each crystal mix, which for a reactive metal can take up most or all of the contact, as that may be only 11 Å thick", "the search is short and can miss the lowest arrangement, and the barriers have no image lowering or band bending", "the k-mesh is shifted to leave out the zone's centre, so states at a band's very edge aren't sampled; a negative barrier means that the Fermi level lies in the band, and its size is rough", "VASP supplied the band edges' small steps from the k-mesh to the true extrema, and the spin–orbit shift"], "caution": "Some of these results are doubtful; see the notes after them.", "electron_barrier_eV": 0.57, "hole_barrier_eV": 0.08, "hse06_band_gap_eV": 0.65, "interface_energy_J_per_m2": 0.11, "interface_energy_with_no_reservoir_J_per_m2": 0.24, "values_are": "means over the cells", "cells_without_a_result": 0, "barrier_standard_error_eV": 0.28, "barrier_standard_error_is": "from the difference between a cell's two interfaces", "chemical_potentials_against_the_elements_eV": {"Ge": 0.0, "Sc": -2.26, "Pt": -0.75}, "cells": [{"contact_face": "(110)", "contact_strains_percent": [0.9, 0.9], "area_angstrom2": 45.6, "formula": "Ge54Pt29Sc10", "electron_barrier_eV": 0.57, "hole_barrier_eV": 0.08, "interface_energy_J_per_m2": 0.11, "rough_electron_barriers_at_the_semiconductors_upper_and_lower_faces_from_the_field_in_its_middle_eV": [0.85, 0.29], "k_mesh": [4, 4, 1], "largest_force_eV_per_angstrom": 0.081, "relaxation_settled": true, "thickest_mixed_layer_angstrom": 1.6, "contact_atoms": 39, "contact_atoms_over_3.6_angstrom_from_the_semiconductors": 20, "structure_from_the_learned_potential": {"lattice_angstrom": [[4.013, 5.676, 0.0], [-4.013, 5.676, 0.0], [0.002, 0.732, 40.5]], "species": ["Sc", "Sc", "Pt", "Pt", "Pt", "Pt", "Pt", "Pt", "Sc", "Sc", "Pt", "Pt", "Ge", "Ge", "Ge", "Ge", "Ge", "Ge", "Ge", "Ge", "Ge", "Ge", "Ge", "Ge", "Ge", "Ge", "Ge", "Ge", "Ge", "Ge", "Ge", "Ge", "Ge", "Ge", "Ge", "Ge", "Ge", "Ge", "Ge", "Ge", "Ge", "Ge", "Ge", "Ge", "Ge", "Ge", "Ge", "Ge", "Ge", "Ge", "Ge", "Ge", "Ge", "Ge", "Ge", "Ge", "Ge", "Ge", "Ge", "Ge", "Ge", "Ge", "Ge", "Ge", "Pt", "Pt", "Pt", "Ge", "Ge", "Pt", "Pt", "Sc", "Sc", "Pt", "Pt", "Pt", "Pt", "Pt", "Pt", "Sc", "Sc", "Pt", "Pt", "Pt", "Pt", "Pt", "Pt", "Sc", "Sc", "Pt", "Pt", "Pt", "Pt"], "cartesian_positions_angstrom": [[-0.001, 11.33, -17.453], [0.001, 5.654, -17.453], [-0.0, 2.842, -17.429], [-0.001, 8.518, -17.429], [2.003, 7.13, -16.031], [-2.01, 7.129, -16.027], [-2.007, 4.251, -15.984], [2.006, 4.251, -15.982], [-0.001, 8.503, -14.72], [-0.001, 2.827, -14.72], [0.002, 5.532, -14.386], [0.002, 11.207, -14.386], [2.008, 6.604, -13.608], [-2.005, 6.604, -13.605], [0.004, 10.003, -12.197], [0.003, 4.328, -12.198], [-2.003, 2.836, -12.01], [2.01, 2.836, -12.009], [0.004, 11.343, -10.088], [0.004, 5.667, -10.088], [-2.003, 7.102, -10.011], [2.011, 7.102, -10.011], [0.001, 4.268, -8.052], [0.001, 9.943, -8.052], [2.008, 2.846, -8.013], [-2.006, 2.846, -8.013], [-2.007, 7.095, -6.02], [2.007, 7.095, -6.02], [-4.013, 5.676, -6.02], [0.0, 5.676, -6.02], [0.0, 9.932, -4.013], [0.0, 4.257, -4.013], [-2.007, 8.514, -4.013], [-2.007, 2.838, -4.013], [-2.007, 7.095, -2.007], [2.007, 7.095, -2.007], [-4.013, 5.676, -2.007], [0.0, 5.676, -2.007], [0.0, 9.932, 0.0], [0.0, 4.257, 0.0], [-2.007, 8.514, 0.0], [-2.007, 2.838, 0.0], [-2.007, 7.095, 2.007], [2.007, 7.095, 2.007], [-4.013, 5.676, 2.007], [0.0, 5.676, 2.007], [0.0, 9.932, 4.013], [0.0, 4.257, 4.013], [-2.007, 8.514, 4.013], [-2.007, 2.838, 4.013], [-2.007, 7.095, 6.02], [2.007, 7.095, 6.02], [-4.013, 5.676, 6.02], [0.0, 5.676, 6.02], [-0.042, 4.233, 7.995], [0.04, 9.907, 7.995], [2.005, 2.858, 8.031], [2.006, 8.407, 8.144], [-0.13, 5.657, 9.978], [-3.886, 5.651, 9.981], [-2.009, 7.296, 10.169], [2.007, 6.911, 10.265], [-0.376, 3.917, 11.731], [0.374, 9.587, 11.735], [2.006, 3.423, 12.015], [2.007, 7.862, 12.557], [-2.006, 4.919, 13.296], [2.006, 5.521, 13.372], [-2.008, 7.299, 13.585], [-0.055, 0.741, 14.577], [0.052, 6.416, 14.579], [0.02, 9.223, 14.666], [-0.022, 3.549, 14.667], [2.006, 7.827, 15.985], [2.006, 4.948, 16.006], [-2.008, 7.855, 16.053], [-2.01, 4.986, 16.08], [0.007, 9.227, 17.43], [-0.009, 3.551, 17.43], [0.01, 6.39, 17.464], [-0.01, 0.714, 17.464], [2.005, 7.804, 18.842], [-2.008, 7.81, 18.851], [2.006, 4.971, 18.84], [-2.007, 4.976, 18.859], [0.0, 6.392, 20.262], [-0.002, 0.716, 20.262], [-0.0, 3.549, 20.246], [0.0, 9.225, 20.246], [2.006, 4.969, 21.662], [-2.007, 4.969, 21.662], [-2.007, 7.801, 21.671], [2.006, 7.801, 21.665]]}, "structure_relaxed_in_r2scan": {"lattice_angstrom": [[4.013, 5.676, 0.0], [-4.013, 5.676, 0.0], [-0.0, 0.786, 40.443]], "species": ["Sc", "Sc", "Pt", "Pt", "Pt", "Pt", "Pt", "Pt", "Sc", "Sc", "Pt", "Pt", "Ge", "Ge", "Ge", "Ge", "Ge", "Ge", "Ge", "Ge", "Ge", "Ge", "Ge", "Ge", "Ge", "Ge", "Ge", "Ge", "Ge", "Ge", "Ge", "Ge", "Ge", "Ge", "Ge", "Ge", "Ge", "Ge", "Ge", "Ge", "Ge", "Ge", "Ge", "Ge", "Ge", "Ge", "Ge", "Ge", "Ge", "Ge", "Ge", "Ge", "Ge", "Ge", "Ge", "Ge", "Ge", "Ge", "Ge", "Ge", "Ge", "Ge", "Ge", "Ge", "Pt", "Pt", "Pt", "Ge", "Ge", "Pt", "Pt", "Sc", "Sc", "Pt", "Pt", "Pt", "Pt", "Pt", "Pt", "Sc", "Sc", "Pt", "Pt", "Pt", "Pt", "Pt", "Pt", "Sc", "Sc", "Pt", "Pt", "Pt", "Pt"], "cartesian_positions_angstrom": [[0.002, 11.292, -17.442], [0.0, 5.617, -17.442], [0.004, 2.805, -17.403], [-0.002, 8.481, -17.403], [2.008, 7.086, -16.025], [-2.005, 7.087, -16.022], [-2.006, 4.227, -15.963], [2.008, 4.227, -15.957], [0.002, 8.518, -14.696], [-0.0, 2.843, -14.696], [-0.001, 5.555, -14.399], [0.003, 11.231, -14.399], [2.008, 6.631, -13.609], [-2.005, 6.634, -13.607], [0.004, 10.038, -12.173], [0.0, 4.362, -12.173], [-2.005, 2.864, -12.006], [2.009, 2.87, -12.006], [0.002, 11.356, -10.067], [0.001, 5.681, -10.067], [-2.005, 7.113, -10.005], [2.008, 7.111, -10.005], [0.001, 4.265, -8.042], [0.001, 9.94, -8.042], [2.008, 2.843, -8.006], [-2.006, 2.842, -8.006], [-2.007, 7.095, -6.02], [2.007, 7.095, -6.02], [-4.013, 5.676, -6.02], [0.0, 5.676, -6.02], [0.0, 9.932, -4.013], [0.0, 4.257, -4.013], [-2.007, 8.514, -4.013], [-2.007, 2.838, -4.013], [-2.007, 7.095, -2.007], [2.007, 7.095, -2.007], [-4.013, 5.676, -2.007], [0.0, 5.676, -2.007], [0.0, 9.932, 0.0], [0.0, 4.257, 0.0], [-2.007, 8.514, 0.0], [-2.007, 2.838, 0.0], [-2.007, 7.095, 2.007], [2.007, 7.095, 2.007], [-4.013, 5.676, 2.007], [0.0, 5.676, 2.007], [0.0, 9.932, 4.013], [0.0, 4.257, 4.013], [-2.007, 8.514, 4.013], [-2.007, 2.838, 4.013], [-2.007, 7.095, 6.02], [2.007, 7.095, 6.02], [-4.013, 5.676, 6.02], [0.0, 5.676, 6.02], [-0.037, 4.229, 7.987], [0.038, 9.905, 7.987], [2.007, 2.866, 8.027], [2.007, 8.405, 8.132], [-0.113, 5.653, 9.983], [-3.897, 5.652, 9.984], [-2.006, 7.273, 10.156], [2.008, 6.93, 10.268], [-0.367, 3.902, 11.752], [0.37, 9.576, 11.752], [2.008, 3.374, 11.94], [2.008, 7.824, 12.582], [-2.005, 4.917, 13.255], [2.008, 5.476, 13.358], [-2.006, 7.29, 13.557], [-0.055, 0.738, 14.566], [0.057, 6.414, 14.566], [0.031, 9.239, 14.665], [-0.029, 3.564, 14.666], [2.008, 7.848, 15.986], [2.008, 4.975, 15.998], [-2.006, 7.862, 16.011], [-2.006, 5.002, 16.034], [0.011, 9.25, 17.416], [-0.009, 3.575, 17.416], [0.015, 6.416, 17.441], [-0.013, 0.74, 17.441], [2.008, 7.83, 18.834], [-2.005, 7.834, 18.803], [2.008, 5.0, 18.812], [-2.005, 4.999, 18.824], [-0.004, 6.413, 20.238], [0.006, 0.737, 20.238], [0.003, 3.576, 20.218], [-0.002, 9.252, 20.218], [2.008, 4.993, 21.632], [-2.006, 4.985, 21.634], [-2.006, 7.828, 21.632], [2.007, 7.825, 21.641]]}}], "notes_on_the_results": {"notes": ["at hole barriers under 0.02 eV the Fermi level is inside r²SCAN's own valence band, whose holes may hold the barrier up", "in its cell the two crystals have mixed, so the interface isn't abrupt: the barrier there is that of the mixed layer found, and not of the contact's own crystal and face, and the interface energy includes the heat of that reaction, as far as this thin cell and short search let it go", "the search could add or remove atoms at the chemical potentials given, as if from a reservoir, and the interface energy includes what that gained; had the two crystals been their only source, with pure elements left over, the same cells would give 0.24 J/m², or less if those elements reacted in turn"]}, "run_times": ["structure search with the learned potential PET-MAD, 3 runs (93 to 191 atoms): 449 to 891 s each on 16 vCPUs (AMD EPYC, Intel Xeon).", "r²SCAN relaxation in our DFT code (93 atoms): 58 s on 16 vCPUs (AMD EPYC).", "r²SCAN single point in our DFT code (93 atoms): 307 s on 16 vCPUs (AMD EPYC)."]}